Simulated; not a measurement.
{"material": "amorphous C₆₂Si₃₈ at 2.324 g/cm³", "family": "covalent amorphous films", "design": {"base": "C", "second": "Si", "second_percent": 38, "third": null, "third_percent": 0, "fourth": null, "fourth_percent": 0, "packing": 86}, "nominal_atomic_percent": {"C": 62.0, "Si": 38.0}, "method": "One cell of this glass, which learned potentials quenched from the melt and DFT then relaxed. One cell's values scatter about the glass's. Springs hindered gas molecules from forming while it was hot, and where there is Si they also hinder any O from bonding to C or H. The density is an input. So fast a quench leaves far more dangling bonds than a real film has, and the composition may really crystallise or unmix. VASP then calculated the cells in r²SCAN+rVV10 at one k-point, without spin. A cell counts as relaxed if no force is over 0.15 eV/Å. A learned potential proposes how the ions follow a strain or a field, and directions in which it slides are pinned. That can leave one cell's modulus a fifth too high. The moduli are Voigt's averages, an upper bound. Neighbours are counted within 0.4 Å of the sum of their covalent radii but not across four-membered rings, and their means are over the atoms other than hydrogen. The mean bond length averages each kind of bond's median, and leaves out bonds to hydrogen. The formation energy is from the elements' crystals and molecules, whose runs had their own cutoff and k-meshes, with no correction. The electrons' responses are plain r²SCAN's. The spectrum is of independent electrons on a finer mesh, with the empty bands raised by HSE06's shift. The index is at 633 nm, from ε∞ in a finite field, with that spectrum's dispersion. A defect's absorption can pull a cell's index below √ε∞.", "check_against_measurements": {"summary": "Against measurements on deposited films, at their measured densities, this method's mean error, and its root-mean-square error in a change, were: Young's modulus 15% high and 31% (9 cases, and 4 with no value); index 31% high and 76% (10 cases, and 7 with no value); dielectric constant κ 4% low and 23% (13 cases, and 1 with no value). Over amorphous materials of all sorts, they were 1% high and 2% for 50 bond lengths, and 1% high and 13% for 53 coordination numbers. The index did no better than predicting no change. No formation energy or thermal conductivity was compared.", "properties": {"Young's modulus": {"bar": "missed, with an error in a change of 31%, against a bar of 22% and 143% for predicting no change", "least_change_taken_as_resolved": "37%"}, "dielectric constant κ": {"bar": "missed, with an error in a change of 23%, against a bar of 15% and 40% for predicting no change", "least_change_taken_as_resolved": "27%"}, "mean bond length": {"bar": "missed, with an error in a change of 2.7% among films, against a bar of 2% and 22% for predicting no change", "least_change_taken_as_resolved": "4%"}, "mean coordination number": {"bar": "missed, with an error in a change of 13% (15% among films), against a bar of 10% and 69% for predicting no change", "least_change_taken_as_resolved": "17%"}}, "failed": {"refractive index": "an error in a change of 76%, against a bar of 3.5% and 18% for predicting no change"}}, "atoms_in_the_cell": {"C": 62, "Si": 38}, "density_g_per_cm3": 2.324, "youngs_modulus_gpa": 187.361, "mean_coordination": 3.64, "mean_bond_length_angstrom": 1.832, "formation_energy_ev_per_atom": 0.468, "pressure_gpa": -4.486, "bulk_modulus_gpa": 110.439, "shear_modulus_gpa": 76.961, "failures": [], "structure_from_the_learned_potential": {"cubic_cell_side_angstrom": 10.899, "positions_angstrom": {"C": [[5.802, 6.254, 6.968], [0.474, 0.16, 0.655], [10.144, 3.198, 7.959], [5.546, 2.702, 2.125], [6.05, 2.468, 8.483], [3.129, 4.169, 1.124], [7.176, 7.325, 4.239], [8.43, 4.678, 9.566], [7.287, 7.296, 0.198], [5.6, 2.605, 3.599], [7.045, 9.772, 0.104], [10.436, 3.523, 4.878], [7.736, 2.38, 6.743], [0.46, 6.008, 0.781], [9.92, 9.168, 4.424], [5.803, 5.398, 2.627], [4.688, 1.167, 10.648], [3.75, 8.39, 7.333], [0.348, 3.647, 1.967], [0.475, 1.169, 3.789], [1.719, 2.118, 6.938], [10.067, 7.876, 4.196], [6.713, 10.514, 3.976], [2.329, 7.977, 9.196], [1.175, 7.289, 1.023], [8.182, 8.888, 1.938], [5.343, 2.351, 6.213], [4.987, 2.556, 7.55], [2.73, 1.396, 1.76], [7.61, 2.246, 0.141], [6.633, 8.448, 10.626], [8.001, 7.568, 1.432], [7.404, 2.43, 8.11], [1.815, 7.107, 2.257], [2.043, 10.258, 7.999], [3.325, 0.61, 5.072], [2.187, 9.78, 3.664], [4.685, 8.504, 2.507], [2.67, 3.429, 4.214], [5.603, 4.479, 10.618], [2.637, 8.926, 8.076], [1.33, 0.062, 9.001], [10.291, 0.997, 0.39], [5.881, 5.948, 8.294], [5.26, 8.596, 10.064], [9.888, 6.602, 3.905], [8.441, 1.979, 2.85], [8.943, 5.303, 6.47], [7.27, 4.858, 2.566], [0.088, 5.841, 9.151], [3.784, 6.779, 4.433], [3.367, 10.561, 4.094], [2.098, 6.175, 6.734], [7.926, 10.034, 1.135], [6.717, 2.137, 5.842], [0.639, 5.148, 1.943], [2.878, 4.57, 8.873], [1.434, 10.635, 10.46], [10.312, 1.969, 10.182], [1.539, 5.813, 2.784], [0.001, 5.409, 10.49], [1.345, 5.76, 5.714]], "Si": [[1.183, 2.6, 5.082], [4.866, 4.357, 1.405], [5.433, 10.445, 10.477], [1.71, 6.248, 8.534], [10.179, 2.575, 3.283], [2.967, 8.11, 3.26], [2.492, 5.357, 4.27], [6.299, 4.362, 4.155], [5.43, 7.024, 3.429], [4.209, 7.61, 8.976], [4.157, 2.295, 4.77], [7.023, 1.413, 4.109], [0.53, 10.35, 4.683], [8.248, 6.407, 2.914], [0.125, 3.541, 0.088], [2.051, 0.357, 6.418], [7.948, 9.15, 3.841], [5.926, 2.573, 10.289], [7.264, 6.038, 5.75], [5.085, 10.228, 3.191], [8.677, 2.844, 9.489], [0.415, 1.878, 8.497], [10.411, 5.392, 5.237], [1.418, 0.289, 2.403], [3.108, 2.988, 7.871], [9.616, 5.015, 8.26], [4.163, 8.847, 0.777], [7.381, 3.13, 1.781], [3.966, 6.935, 6.279], [4.51, 5.292, 9.373], [2.377, 3.679, 10.463], [7.023, 5.616, 10.032], [8.546, 0.952, 1.214], [2.807, 1.272, 10.755], [9.309, 3.331, 6.37], [4.608, 1.154, 1.676], [2.25, 3.135, 2.32], [1.94, 8.67, 10.858]]}}, "structure_relaxed_by_dft": {"cubic_cell_side_angstrom": 10.899, "positions_angstrom": {"C": [[5.797, 6.216, 6.96], [0.49, 0.149, 0.643], [10.164, 3.184, 7.965], [5.559, 2.668, 2.112], [6.066, 2.48, 8.479], [3.128, 4.208, 1.149], [7.176, 7.311, 4.242], [8.483, 4.706, 9.593], [7.275, 7.308, 0.184], [5.601, 2.59, 3.607], [7.087, 9.786, 0.068], [10.444, 3.545, 4.871], [7.757, 2.377, 6.736], [0.423, 6.017, 0.782], [9.917, 9.18, 4.457], [5.809, 5.383, 2.63], [4.693, 1.219, 10.629], [3.766, 8.372, 7.363], [0.328, 3.638, 1.952], [0.46, 1.19, 3.768], [1.736, 2.121, 6.913], [10.091, 7.887, 4.202], [6.697, 10.505, 3.979], [2.33, 7.992, 9.224], [1.155, 7.288, 1.024], [8.156, 8.895, 1.967], [5.344, 2.328, 6.221], [4.989, 2.557, 7.558], [2.72, 1.404, 1.714], [7.63, 2.245, 0.133], [6.635, 8.478, 10.614], [7.971, 7.583, 1.427], [7.415, 2.441, 8.1], [1.816, 7.077, 2.244], [2.036, 10.234, 7.979], [3.32, 0.619, 5.047], [2.176, 9.775, 3.645], [4.667, 8.48, 2.539], [2.67, 3.414, 4.208], [5.622, 4.479, 10.631], [2.654, 8.926, 8.1], [1.318, 0.045, 8.968], [10.293, 0.976, 0.403], [5.91, 5.895, 8.271], [5.235, 8.657, 10.107], [9.877, 6.622, 3.907], [8.432, 1.966, 2.859], [8.927, 5.288, 6.475], [7.3, 4.842, 2.557], [0.072, 5.884, 9.143], [3.783, 6.748, 4.437], [3.35, 10.566, 4.088], [2.1, 6.212, 6.745], [7.939, 10.041, 1.143], [6.734, 2.086, 5.845], [0.608, 5.14, 1.948], [2.879, 4.594, 8.895], [1.46, 10.644, 10.442], [10.327, 1.929, 10.178], [1.536, 5.779, 2.769], [10.871, 5.422, 10.48], [1.335, 5.78, 5.72]], "Si": [[1.176, 2.607, 5.062], [4.88, 4.337, 1.416], [5.461, 10.493, 10.486], [1.725, 6.277, 8.546], [10.171, 2.582, 3.267], [2.941, 8.084, 3.284], [2.47, 5.332, 4.278], [6.325, 4.339, 4.138], [5.423, 6.998, 3.45], [4.197, 7.623, 9.046], [4.162, 2.294, 4.768], [7.024, 1.419, 4.103], [0.499, 10.398, 4.649], [8.252, 6.416, 2.885], [0.121, 3.519, 0.072], [2.008, 0.333, 6.393], [7.946, 9.109, 3.878], [5.953, 2.593, 10.278], [7.258, 5.985, 5.719], [5.085, 10.195, 3.202], [8.707, 2.822, 9.476], [0.44, 1.867, 8.501], [10.404, 5.413, 5.253], [1.406, 0.295, 2.371], [3.107, 2.973, 7.891], [9.65, 5.017, 8.228], [4.146, 8.871, 0.833], [7.389, 3.117, 1.787], [3.938, 6.912, 6.292], [4.514, 5.325, 9.409], [2.387, 3.774, 10.496], [7.036, 5.623, 10.075], [8.55, 0.951, 1.221], [2.797, 1.3, 10.694], [9.318, 3.342, 6.362], [4.584, 1.156, 1.632], [2.239, 3.13, 2.317], [1.921, 8.68, 10.882]]}}, "run_times": ["melt and quenches on learned NEPs in LAMMPS, and an anneal on PET-MAD-S 1.6, 6 runs (100 atoms): 4,830 to 4,918 s each on 4 vCPUs (AMD EPYC).", "r²SCAN+rVV10 relaxation in VASP, 5 runs (100 atoms): 391 to 932 s each on 16 vCPUs (AMD EPYC, Intel Xeon).", "a step, with no result, 3 runs: 39 to 125 s each on 16 vCPUs (AMD EPYC, Intel Xeon).", "r²SCAN+rVV10 elastic constants in VASP, 5 runs (100 atoms): 705 to 1,085 s each on 16 vCPUs (AMD EPYC, Intel Xeon).", "HSE06 levels in VASP, 3 runs (100 atoms): 65 to 105 s each on 16 vCPUs (AMD EPYC, Intel Xeon).", "r²SCAN optical spectrum in VASP, 3 runs (100 atoms): 368 to 696 s each on 16 vCPUs (AMD EPYC, Intel Xeon)."]}